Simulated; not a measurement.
{"formula": "Nb2Fe3Ru", "space_group": "P6_3/mmc", "property": "magnetic ground state among collinear orders", "method": {"name": "r²SCAN", "program": "dft", "known_error": "On metals of V to Ni other than oxides and halides in our tests, it told rightly whether a magnet has a net moment or is an antiferromagnet in 82 of 96, made strong magnets' net moments 14% too large on average, and gave moments to 13 of 22 that have no magnetic order. Its competing phases and elements may have used any of our builds. Put on one zero, their energies agreed within 0.13 meV per atom in nine of ten, but about one magnetic run in fifty ended in another state."}, "notes": ["The moments are spins alone, and a site's is that within a sphere whose radius is about 0.4 of its atom's shortest bond.", "r²SCAN puts the magnetic metals Cr, Fe and Co too low in energy beside many of their compounds, so one that has been made can seem unstable, most of all where that element is among its competing phases.", "Plain r²SCAN's moments in the antiferromagnetic metals that we tested were about right where the measured ones are large, but 1 to 2 μB too high where those are about 2 μB or less. Plain r²SCAN also gives moments, small or large, to many metals that have no magnetic order."], "caution": "Some of these results are doubtful; see the notes after them.", "values": {"magnetic_order": "antiferromagnetic", "kind_of_order_is_decided_in_this_method": true, "net_moment_μB_per_formula_unit": 0.0, "site_moments_μB": {"Nb": [0.07, -0.07], "Fe": [2.62, -2.62]}, "list_of_orders": [{"order": "the ground state's order (spins opposed in none of the Fe–Fe pairs at 2.38 Å, none at 2.50 Å and all at 4.35 Å)", "energy_meV_per_magnetic_atom": -55}, {"order": "spins opposed in none of the Fe–Fe pairs at 2.38 Å, none at 2.50 Å and half at 4.35 Å", "energy_meV_per_magnetic_atom": -32}, {"order": "spins opposed in none of the Fe–Fe pairs at 2.38 Å, 2/3 at 2.50 Å and 2/3 at 4.35 Å", "energy_meV_per_magnetic_atom": -32}, {"order": "parallel spins", "energy_meV_per_magnetic_atom": 0}]}, "structure": {"cell": {"a": 4.896, "c": 8.168}, "sites": [["Nb", "4f", "1/3", "2/3", 0.0579], ["Fe", "6h", 0.8281, 0.6562, 0.25], ["Ru", "2a", 0, 0, 0]], "relaxed_in": "r²SCAN", "starting_structure": "a calculated one from the Alexandria database"}, "ground_state": {"method": "r²SCAN", "program": "dft", "energy_above_hull_meV_per_atom": 54}, "notes_on_the_results": {"notes": ["By their coarse meshes of k-points, the list's energies can be several meV off.", "Spins are parallel out to 4.24 Å, and opposed in all of the Fe–Fe pairs at 4.34 Å and in none at 4.90 Å. The spins form alternating (001) layers, 4.1 Å apart.", "This is the lowest state found from 14 collinear starts. The list's distances and energies, per Fe, are from rougher runs with fewer k-points, on the structure relaxed from parallel spins. With the two compared states relaxed and with the full k-points, this state lies 57 meV per Fe below parallel spins. The list leaves out further states, from +3.8 up."]}}